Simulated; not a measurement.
{"formula": "Y2ScAgO", "space_group": "P4/mmm", "property": "optical response and colour of a metal", "method": {"name": "r²SCAN", "program": "dft", "known_error": "In our tests on 21 metals, its reflectance near 633 nm missed the measured one by 4 percentage points in the median, but by 19 to 28 in copper, TiN and AuAl₂, and in an earlier test by 38 in VN."}, "notes": ["The spectrum is that of independent particles, without local fields or spin–orbit coupling. The free electrons' damping isn't calculated, but taken as 0.1 eV. The transitions between bands are smeared by 0.1 eV, and their lifetimes, which would smooth peaks and dips, are left out.", "A reflectance is a flat surface's at normal incidence, and the colour is that of its mirror reflection in daylight. They and ε are means over polarisations. The film is free-standing and has that mean ε, and the sunlight is AM1.5G. The sphere is far smaller than the wavelength, and a value for a range is a mean over photon energy.", "r²SCAN puts the filled d bands of Ag too high, so any transitions from them begin too low, in a true metal by some tenths of an eV.", "The lowest plasmon is taken as the first energy at which ε₁ rises through zero with an ε₂ under 2, or under 5 if that zero is sharp. The strongest peak of energy loss can lie far higher."], "values": {"unscreened_plasma_energy_of_free_electrons_eV": 3.0, "least_unscreened_plasma_energy_over_polarisations_eV": 2.93, "polarisation_of_plasmon_and_onset": "none, as they are those of the mean ε", "lowest_plasmon_eV": 7.28, "interband_onset_eV": null, "reflectance_percent": {"450 nm": 47, "550 nm": 54, "633 nm": 48, "650 nm": 48}, "permittivity_at_633_nm": {"ε1": 1.8, "ε2": 16}, "interband_ε2": {"0.5 eV": 18, "0.75 eV": 21, "1 eV": 20, "1.25 eV": 18, "1.5 eV": 18, "2 eV": 16, "3 eV": 6.7, "5 eV": 5.9}, "colour_CIELAB": {"L*": 78, "a*": -9, "b*": 4, "C*": 10}, "sunlight_absorbed_by_an_opaque_piece_percent": 50, "daylight_through_a_10_nm_film_percent": 27, "width_of_hyperbolic_range_eV": 0.0, "absorption_of_a_small_sphere_in_water_um2_per_um3": {"400 to 700 nm": 24, "700 to 1350 nm": 6.5}, "mean_interband_ε2_from_800_to_2500_nm": 19}, "structure": {"cell": {"a": 4.807, "c": 4.305}, "sites": [["Y", "2e", 0, 0.5, 0.5], ["Sc", "1a", 0, 0, 0], ["Ag", "1c", 0.5, 0.5, 0], ["O", "1b", 0, 0, 0.5]], "relaxed_in": "r²SCAN", "starting_structure": "a calculated one from the Alexandria database"}, "ground_state": {"method": "r²SCAN", "program": "dft", "energy_above_hull_meV_per_atom": 76, "magnetic_order": "none"}, "notes_on_the_results": {"notes": ["The free electrons' plasma energy is 3.00 eV (3.0 across c and 2.9 along c). The mean ε₁ first rises through zero at 0.67 eV, but with an ε₂ of 23 that is too damped to count as a plasmon. The lowest zero that is sharp, or has little loss, is the plasmon at 7.28 eV. By axis, the lowest plasmons are: 7.28 eV (a zero at 0.61 eV is too damped) across c and 7.28 eV (a zero at 0.77 eV is too damped) along c.", "Up to 8 eV, the mean ε₂ of the transitions between bands has a local peak of 8.2 at 5.3 eV. It is already over 1 at 0.3 eV, the lowest energy that is looked at, so no onset is given. A clear window, in which it stays under 1 just above the plasmon, is looked for only where the plasmon lies under 5 eV.", "At 633 nm, depending on the polarisation, it reflects 46% across c and 52% along c, a contrast of 6 points.", "Between 0.5 and 5 eV, a small sphere of it in water absorbs with its most prominent peak at 4.36 eV, where its cross-section for each volume is 59 μm² per μm³ and ε is 0.04 + 5.0i for the polarisation that absorbs most. The sphere's plasmon needs ε₁ near −3.5 and a small ε₂.", "From 3.12 eV to 3.46 eV, ε₁ is negative for one polarisation and positive for another, and that is the widest of several such stretches. But to count as hyperbolic it has to be larger in size than ε₂ in both, and no such range is 0.05 eV wide. Within that stretch it comes nearest at 3.28 eV, where ε is 0.65 + 7.4i across c and −0.71 + 7.0i along c."]}, "run_times": {"this_property": ["r²SCAN single point with independent-particle optics (5 atoms, 588 k-points, 294-point k-mesh for the optics, 76 bands, k·p interpolation between the k-points): 29 s on 4 vCPUs (AMD EPYC)."]}}